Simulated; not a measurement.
{"formula": "KYCu2O4", "space_group": "P4/mmm", "property": "lattice thermal conductivity", "of": {"temperature_K": 600}, "method": {"name": "the phonons' Boltzmann equation with three-phonon, four-phonon and isotope scattering but none by spins, and wave-like tunnelling between branches, on forces from r²SCAN", "program": "The DFT code, phono3py 4.13 and FourPhonon 1.3, with our own scripts for the force constants", "known_error": "In our test of r²SCAN near 300 K on 7 crystals with such strongly damped phonons, it was typically a factor of 1.4 from the measured value, and mostly too low. None of those was a metal or a magnet, or held hydrogen."}, "notes": ["The crystal is taken as perfectly ordered, and any mixing of its elements on one kind of site, as in a solid solution, would usually lower the conductivity, and greatly if their masses differ widely.", "The conductivity is a mean over directions, for the perfect lattice as it is at 0 K, whether or not that survives to this temperature.", "The force constants were fitted to the forces in 48 randomly displaced supercells, without the long-range forces of Born charges, for which the crystal's gap in r²SCAN is too narrow.", "The forces are those of the antiferromagnetic state that was calculated, at 0 K. Heat that the spins carry is left out, and so is their scattering of phonons. That scattering would lower the lattice's part, above all where the spins are disordered. In our test at 300 K, MnF₂, MnO and MnTe, and NiO and Fe₂O₃ with a U, came out at 0.7 to 1.4 times their measured conductivities, but Cr₂O₃ at 3.4 times.", "The strongest bonds set the cubic forces' share, which says little of a loosely held atom.", "The carriers' medians are weighted by the heat that each mode carries, and that of the free path needn't be the product of the other two. These medians follow whichever modes still carry the heat, so more scattering can raise them.", "The carriers' speed along a direction is only its part that way, and the figures that name no direction are of the mean.", "Branches are counted from the lowest at each wavevector.", "The phonons' mesh has 1,183 wavevectors, and a listed mode's share of the heat is that of all its equivalent wavevectors together. The modes nearest Γ also stand for the longer waves that the mesh misses, so their shares, and those of the lowest frequencies, depend on the mesh.", "Tunnelling between branches is in the conductivity, and is left out of the shares of the heat and of the medians.", "The heat capacity and the diffusivity too are the vibrations' alone.", "Wavevectors q are in the reciprocal axes of the conventional cell.", "The remaining notes are on the crystal's structure and ground state.", "r²SCAN binds monovalent Cu in oxides too weakly against divalent Cu and the metal, by about 0.1 eV for each Cu atom in our test against measurement. So it makes Cu₂O unstable against CuO and Cu, though the real one is stable.", "r²SCAN can choose the wrong magnetic order, or give one to a crystal that really has none."], "caution": "Some of these results are doubtful; see the notes after them.", "values": {"conductivity_W_per_m_K": 4.4, "conductivity_by_axis_W_per_m_K": {"a": 6.0, "b": 6.0, "c": 1.2}, "isotopically_pure_conductivity_W_per_m_K": 4.4, "conductivity_in_100_nm_grains_W_per_m_K": 3.4, "conductivity_by_axis_within_one_100_nm_grain_W_per_m_K": {"a": 4.6, "b": 4.6, "c": 1.0}, "frequency_below_which_heat_is_carried_in_100_nm_grains_cm-1": {"50%": 116, "90%": 348}, "percent_of_heat_by_the_lowest_three_branches_in_100_nm_grains": 53, "lattice_thermal_diffusivity_mm2_per_s": 1.4, "isochoric_heat_capacity_MJ_per_m3_K": 3.03, "heat_carriers": {"median_free_path_nm": 7.9, "median_speed_km_per_s": 3.6, "median_lifetime_ps": 2.5, "percent_of_heat_capacity_that_carries_half_the_heat": 1.4}, "heat_carriers_along_the_best_direction": {"median_speed_km_per_s": 3.3, "median_lifetime_ps": 2.4, "percent_of_heat_capacity_that_carries_half_the_heat": 0.81}, "heat_carriers_along_the_worst_direction": {"median_speed_km_per_s": 1.6, "median_lifetime_ps": 3.4, "percent_of_heat_capacity_that_carries_half_the_heat": 0.4}, "frequency_below_which_heat_is_carried_cm-1": {"50%": 89, "90%": 303}, "percent_of_heat_by_frequency_cm-1": {"0 to 50": 25, "50 to 100": 30, "100 to 150": 14, "150 to 200": 7, "200 to 250": 9, "250 to 300": 4, "300 to 350": 3, "350 to 400": 1, "400 to 450": 1, "450 to 500": 2, "over 500": 3}, "percent_of_heat_by_branch": {"1": 12, "2": 30, "3": 21, "4": 2, "5": 3, "6": 2, "7 to 24": 30}, "modes_that_carry_the_most_heat": [{"branch": 2, "at": "q = (1/13, 0, 0)", "equivalent_wavevectors": 4, "frequency_cm-1": 32, "speed_km_per_s": 4.8, "lifetime_ps": 83, "percent_of_heat": 11.5}, {"branch": 3, "at": "q = (1/13, 1/13, 1/7)", "equivalent_wavevectors": 8, "frequency_cm-1": 75, "speed_km_per_s": 7.0, "lifetime_ps": 8.2, "percent_of_heat": 3.8}, {"branch": 3, "at": "q = (1/13, 1/13, 0)", "equivalent_wavevectors": 4, "frequency_cm-1": 73, "speed_km_per_s": 7.4, "lifetime_ps": 13, "percent_of_heat": 3.7}, {"branch": 2, "at": "q = (1/13, 0, 1/7)", "equivalent_wavevectors": 8, "frequency_cm-1": 36, "speed_km_per_s": 4.3, "lifetime_ps": 16, "percent_of_heat": 3.1}, {"branch": 3, "at": "q = (1/13, 0, 0)", "equivalent_wavevectors": 4, "frequency_cm-1": 48, "speed_km_per_s": 7.1, "lifetime_ps": 9.2, "percent_of_heat": 2.8}, {"branch": 2, "at": "q = (2/13, 0, 0)", "equivalent_wavevectors": 4, "frequency_cm-1": 63, "speed_km_per_s": 4.3, "lifetime_ps": 25, "percent_of_heat": 2.1}, {"branch": 3, "at": "q = (1/13, 0, 1/7)", "equivalent_wavevectors": 8, "frequency_cm-1": 52, "speed_km_per_s": 6.4, "lifetime_ps": 4.7, "percent_of_heat": 2.0}, {"branch": 2, "at": "q = (2/13, 0, 1/7)", "equivalent_wavevectors": 8, "frequency_cm-1": 65, "speed_km_per_s": 4.2, "lifetime_ps": 13, "percent_of_heat": 1.9}], "heat_capacity_weighted_anharmonic_linewidth_percent_of_frequency": 5.7, "cubic_forces_at_classical_thermal_displacements_percent_of_harmonic": 27, "four_phonon_percent_of_heat_carrying_phonons_scattering": 14, "tunnelling_percent_of_conductivity": 9}, "structure": {"cell": {"a": 3.846, "c": 7.036}, "sites": [["K", "1a", 0, 0, 0], ["Y", "1b", 0, 0, 0.5], ["Cu", "2h", 0.5, 0.5, 0.2795], ["O", "4i", 0, 0.5, 0.2978]], "relaxed_in": "r²SCAN", "starting_structure": "a calculated one from the Materials Project"}, "ground_state": {"method": "r²SCAN", "program": "dft", "energy_above_hull_meV_per_atom": 6, "magnetic_order": "antiferromagnetic"}, "notes_on_the_results": {"notes": ["The conductivity would be 17% higher without four-phonon scattering, and unchanged in the relaxation-time approximation.", "Our own correction for the longest sound waves, which phono3py's mesh samples poorly, gives 11% of the conductivity.", "The grains' walls are taken to scatter every phonon. The conductivity in grains includes 0.38 W/(m K) of tunnelling, which was calculated again with the walls' scattering added to the modes' widths. The values by axis within one grain include tunnelling.", "Tunnelling isn't calculated again for the mean values without four-phonon scattering and with one isotope of each element, but is held at 0.38 W/(m K).", "By the fitted force constants, the lowest optical mode at Γ is 124 cm⁻¹, moving the atoms mostly perpendicular to c, with 75% of its kinetic energy on Cu and 25% on O; and the lowest mode of the waves that double the cell, at Z, is 44 cm⁻¹, moving the atoms mostly perpendicular to c, with 42% of its kinetic energy on Cu, 39% on Y and 19% on O. A mode can be low because its atoms are heavy, so these shares needn't show which atom is held most loosely.", "At 600 K its phonons are strongly damped. Heat then also shifts their frequencies, which is left out, and can change the value by a third or more.", "A separate calculation of its harmonic spectrum, by frozen waves, found no imaginary mode at its own wavevectors.", "The remaining notes are on the crystal's structure and ground state.", "Without a U, the gap in r²SCAN of a compound with moments on an open d shell can be several times too narrow."]}, "run_times": {"this_property": ["Drawing of randomly displaced supercells: 2 s on 4 vCPUs (AMD EPYC).", "r²SCAN single point, 52 runs (spin-polarised): from 26 s (48 atoms, 36 k-points) to 2.6 min (80 atoms, 20 k-points) on 16 vCPUs, summing to 55 min.", "phono3py and FourPhonon, phonon Boltzmann transport with three-phonon scattering and randomly sampled four-phonon processes, after a fit of force constants to given forces (8 atoms, 1,183 three-phonon q-points): 2.3 min on 16 vCPUs (AMD EPYC).", "Together these used 15 vCPU-hours."]}}